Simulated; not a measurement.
{"material": "TiSi₂ on diamond(001)", "family": "contacts to diamond", "design": {"semiconductor": "diamond", "face": "(001)", "contact": "TiSi2", "termination": null}, "name": "TiSi₂ on diamond(001)", "semiconductor": "diamond", "semiconductor_face": "(001)", "contact": "TiSi2", "contact_structure": "C54", "contact_space_group": "Fddd", "spin": "none, so any magnetic order is left out", "terminating_element": null, "segregated_element": null, "method": "Periodic cells of alternating semiconductor and contact, each with two interfaces and its own orientation of the contact, which takes the strain. The learned potential PET-MAD chose each cell's endings and arrangement. Our DFT code then relaxed all but the semiconductor's middle in r²SCAN (PAW, 480 eV). A barrier joins r²SCAN's Fermi level to the bulk's HSE06 band edges through the electrostatic potential in that middle, with spin–orbit coupling in the valence edge. It and the interface energy are means of the cell's two interfaces. The interface energy is against the bulk semiconductor and the strained contact, whose strain energy is the learned potential's, at the chemical potentials given, which are in the middle of any range that is left free, and against the pure element for any added atoms. That with no reservoir has each cell at the potentials that favour it least, of those that the two crystals allow. A relaxation has settled once its forces are under 0.12 eV/Å and the next step promises under 0.03 eV, or once they are under 0.35 eV/Å and two steps have gained under 0.03 eV.", "check_against_measurements": {"summary": "This method failed its comparison with measurements on such contacts. Against published hole barriers of 38 contacts on bare or terminated diamond, it was 0.62 eV off (root mean square), and 0.31 eV too high on average. The difference between two contacts or terminations was 0.66 eV off, which ties with the 0.67 eV of predicting none. Compounds and interface energies are unchecked. That comparison came before terminated faces were made to keep their order, and a rerun of most of those cases was no better. The calculated gap is 5.30 eV, against a measured 5.47 (as quoted by Baumann and Nemanich, Journal of Applied Physics 83, 2072, 1998). So these values are this method's, and aren't known to be a real contact's.", "properties": {}}, "notes": ["with one cell, the barrier is that of the arrangement found, and another search could give a different one", "every interface is clean and at 0 K; the search lets the outer 3 to 4 Å of each crystal mix, which for a reactive metal can take up most or all of the contact, as that may be only 11 Å thick", "the search is short and can miss the lowest arrangement, and the barriers have no image lowering or band bending", "the k-mesh is shifted to leave out the zone's centre, so states at a band's very edge aren't sampled; a negative barrier means that the Fermi level lies in the band, and its size is rough", "VASP supplied the band edges' small steps from the k-mesh to the true extrema, and the spin–orbit shift"], "electron_barrier_eV": 3.71, "hole_barrier_eV": 1.58, "hse06_band_gap_eV": 5.3, "interface_energy_J_per_m2": 3.58, "interface_energy_with_no_reservoir_J_per_m2": 4.14, "values_are": "means over the cells", "cells_without_a_result": 0, "barrier_standard_error_eV": 0.14, "barrier_standard_error_is": "from the 0.14 eV by which such a contact's cells usually scatter", "chemical_potentials_against_the_elements_eV": {"C": 0.0, "Ti": -0.79, "Si": -0.4}, "cells": [{"contact_face": "(111)", "contact_strains_percent": [6.4, 5.8], "area_angstrom2": 50.7, "formula": "C144Si25Ti17", "electron_barrier_eV": 3.71, "hole_barrier_eV": 1.58, "interface_energy_J_per_m2": 3.58, "k_mesh": [6, 4, 1], "largest_force_eV_per_angstrom": 0.312, "relaxation_settled": true, "thickest_mixed_layer_angstrom": 0.0, "contact_atoms": 42, "contact_atoms_over_3.6_angstrom_from_the_semiconductors": 22, "structure_from_the_learned_potential": {"lattice_angstrom": [[-5.035, 0.0, 0.0], [-2.518, -10.071, 0.0], [0.626, -1.354, 29.045]], "species": ["Si", "Si", "Si", "Si", "Si", "Si", "Ti", "Ti", "Si", "Ti", "Ti", "Ti", "C", "C", "C", "C", "C", "C", "C", "C", "C", "C", "C", "C", "C", "C", "C", "C", "C", "C", "C", "C", "C", "C", "C", "C", "C", "C", "C", "C", "C", "C", "C", "C", "C", "C", "C", "C", "C", "C", "C", "C", "C", "C", "C", "C", "C", "C", "C", "C", "C", "C", "C", "C", "C", "C", "C", "C", "C", "C", "C", "C", "C", "C", "C", "C", "C", "C", "C", "C", "C", "C", "C", "C", "C", "C", "C", "C", "C", "C", "C", "C", "C", "C", "C", "C", "C", "C", "C", "C", "C", "C", "C", "C", "C", "C", "C", "C", "C", "C", "C", "C", "C", "C", "C", "C", "C", "C", "C", "C", "C", "C", "C", "C", "C", "C", "C", "C", "C", "C", "C", "C", "C", "C", "C", "C", "C", "C", "C", "C", "C", "C", "C", "C", "C", "C", "C", "C", "C", "C", "C", "C", "C", "C", "C", "C", "Ti", "Ti", "Ti", "Ti", "Si", "Si", "Si", "Si", "Si", "Si", "Si", "Si", "Ti", "Ti", "Ti", "Ti", "Si", "Si", "Si", "Si", "Si", "Si", "Si", "Si", "Ti", "Ti", "Ti", "Ti", "Si", "Si"], "cartesian_positions_angstrom": [[-5.072, -10.02, -11.728], [-3.38, -2.266, -11.542], [-3.516, -5.447, -11.496], [-4.919, -7.572, -11.384], [-5.184, -3.836, -10.835], [-2.399, -9.504, -10.656], [-1.23, -1.477, -10.151], [-2.494, -7.229, -9.79], [-3.78, -1.312, -9.377], [-5.018, -5.927, -9.292], [-2.539, -3.884, -9.287], [-4.99, -9.038, -9.23], [-3.784, -7.533, -8.103], [-6.258, -7.545, -8.082], [-1.293, -4.962, -7.995], [-1.273, -0.476, -7.977], [-3.778, -4.886, -7.962], [-1.282, -2.125, -7.951], [-3.762, -2.537, -7.928], [-3.761, -0.105, -7.928], [-2.515, -7.543, -7.233], [-5.018, -7.554, -7.214], [-5.039, -0.07, -7.156], [-5.051, -5.003, -7.153], [-2.524, -4.997, -7.138], [-5.045, -2.484, -7.129], [-2.524, -0.078, -7.101], [-2.522, -2.475, -7.078], [-2.526, -8.829, -6.293], [-2.524, -6.297, -6.253], [-5.007, -8.833, -6.251], [-5.033, -6.288, -6.249], [-5.056, -3.737, -6.226], [-2.499, -3.752, -6.197], [-5.02, -1.268, -6.175], [-2.541, -1.272, -6.138], [-6.287, -8.812, -5.378], [-6.292, -6.296, -5.365], [-3.783, -6.294, -5.358], [-3.767, -8.813, -5.365], [-3.776, -3.764, -5.334], [-1.255, -3.774, -5.327], [-1.258, -1.267, -5.304], [-3.788, -1.257, -5.293], [-6.296, -7.552, -4.468], [-3.775, -7.556, -4.461], [-3.779, -5.032, -4.454], [-6.294, -5.039, -4.452], [-3.77, -10.069, -4.447], [-6.299, -10.061, -4.444], [-1.257, -2.524, -4.43], [-3.778, -2.514, -4.43], [-5.036, -10.071, -3.561], [-5.036, -7.553, -3.561], [-5.036, -5.036, -3.561], [-2.518, -10.071, -3.561], [-2.518, -7.553, -3.561], [-2.518, -5.036, -3.561], [-2.518, -2.518, -3.561], [-5.036, -2.518, -3.561], [-5.036, -8.812, -2.67], [-5.036, -6.294, -2.67], [-5.036, -3.777, -2.67], [-2.518, -8.812, -2.67], [-2.518, -6.294, -2.67], [-2.518, -3.777, -2.67], [-2.518, -1.259, -2.67], [-5.036, -1.259, -2.67], [-1.259, -1.259, -1.78], [-3.777, -8.812, -1.78], [-3.777, -6.294, -1.78], [-3.777, -1.259, -1.78], [-6.294, -8.812, -1.78], [-6.294, -6.294, -1.78], [-1.259, -3.777, -1.78], [-3.777, -3.777, -1.78], [-3.777, -10.071, -0.89], [-3.777, -7.553, -0.89], [-3.777, -5.036, -0.89], [-3.777, 0.0, -0.89], [-6.294, -7.553, -0.89], [-6.294, -5.036, -0.89], [-1.259, -2.518, -0.89], [-3.777, -2.518, -0.89], [-5.036, -2.518, 0.0], [-2.518, -10.071, 0.0], [-2.518, -7.553, 0.0], [-2.518, -2.518, 0.0], [-5.036, -10.071, 0.0], [-5.036, -7.553, 0.0], [-5.036, -5.036, 0.0], [-2.518, -5.036, 0.0], [-5.036, -1.259, 0.89], [-2.518, -8.812, 0.89], [-2.518, -6.294, 0.89], [-2.518, -1.259, 0.89], [-5.036, -8.812, 0.89], [-5.036, -6.294, 0.89], [-5.036, -3.777, 0.89], [-2.518, -3.777, 0.89], [-3.777, -3.777, 1.78], [-3.777, -1.259, 1.78], [-6.294, -8.812, 1.78], [-1.259, -3.777, 1.78], [-1.259, -1.259, 1.78], [-3.777, -8.812, 1.78], [-3.777, -6.294, 1.78], [-6.294, -6.294, 1.78], [-3.777, -2.518, 2.67], [-6.294, -10.071, 2.67], [-6.294, -7.553, 2.67], [-1.259, -2.518, 2.67], [-3.777, -10.071, 2.67], [-3.777, -7.553, 2.67], [-3.777, -5.036, 2.67], [-1.259, -5.036, 2.67], [-2.518, -5.036, 3.561], [-2.518, -2.518, 3.561], [-5.036, -10.071, 3.561], [-5.036, -5.036, 3.561], [-5.036, -2.518, 3.561], [-2.518, -10.071, 3.561], [-2.518, -7.553, 3.561], [-5.036, -7.553, 3.561], [-5.05, -6.293, 4.399], [-2.533, -6.295, 4.406], [-2.51, -1.266, 4.417], [-5.024, -1.262, 4.402], [-5.035, -8.813, 4.498], [-2.516, -8.812, 4.496], [-2.518, -3.77, 4.506], [-5.029, -3.769, 4.505], [-3.802, -6.288, 5.237], [-6.315, -6.307, 5.25], [-3.771, -1.257, 5.261], [-1.225, -1.261, 5.264], [-3.775, -8.806, 5.41], [-3.776, -3.773, 5.443], [-1.256, -3.77, 5.435], [-6.296, -8.808, 5.438], [-3.811, -5.134, 6.229], [-3.796, -7.461, 6.224], [-3.757, -0.081, 6.244], [-1.23, -0.082, 6.248], [-1.288, -5.144, 6.244], [-3.767, -2.416, 6.269], [-6.307, -7.459, 6.275], [-1.232, -2.414, 6.286], [-2.477, -0.407, 7.053], [-5.074, -5.477, 7.043], [-2.556, -7.113, 7.058], [-2.506, -2.059, 7.083], [-5.045, -7.099, 7.071], [-2.587, -5.497, 7.074], [-4.988, -0.417, 7.109], [-5.0, -2.063, 7.125], [-1.726, -3.798, 8.165], [-3.421, -8.78, 8.207], [-4.197, -5.696, 8.961], [-3.25, -0.686, 9.006], [-4.504, -3.062, 9.196], [-5.759, -8.138, 9.376], [-0.75, -0.109, 10.322], [-1.893, -5.128, 10.32], [-1.688, -2.477, 10.45], [-2.958, -7.494, 10.494], [-5.577, -9.509, 11.434], [-4.242, -4.51, 11.392], [-5.554, -6.846, 11.666], [-4.309, -1.811, 11.583], [-1.821, -3.882, 12.63], [-3.134, -8.884, 12.656], [-1.882, -1.185, 12.842], [-3.154, -6.185, 12.946], [-5.706, -8.224, 13.867], [-4.448, -3.241, 13.81], [-4.248, -0.534, 14.007], [-5.511, -5.645, 14.092], [-3.014, -7.617, 15.018], [-1.783, -2.538, 14.89], [-3.091, -4.986, 15.391], [-4.298, -9.937, 15.22], [-4.346, -1.947, 16.128], [-5.55, -7.019, 16.41], [-6.929, -9.342, 16.508], [-5.683, -4.231, 16.337]]}, "structure_relaxed_in_r2scan": {"lattice_angstrom": [[-5.035, 0.0, 0.0], [-2.518, -10.071, 0.0], [0.611, -1.335, 29.099]], "species": ["Si", "Si", "Si", "Si", "Si", "Si", "Ti", "Ti", "Si", "Ti", "Ti", "Ti", "C", "C", "C", "C", "C", "C", "C", "C", "C", "C", "C", "C", "C", "C", "C", "C", "C", "C", "C", "C", "C", "C", "C", "C", "C", "C", "C", "C", "C", "C", "C", "C", "C", "C", "C", "C", "C", "C", "C", "C", "C", "C", "C", "C", "C", "C", "C", "C", "C", "C", "C", "C", "C", "C", "C", "C", "C", "C", "C", "C", "C", "C", "C", "C", "C", "C", "C", "C", "C", "C", "C", "C", "C", "C", "C", "C", "C", "C", "C", "C", "C", "C", "C", "C", "C", "C", "C", "C", "C", "C", "C", "C", "C", "C", "C", "C", "C", "C", "C", "C", "C", "C", "C", "C", "C", "C", "C", "C", "C", "C", "C", "C", "C", "C", "C", "C", "C", "C", "C", "C", "C", "C", "C", "C", "C", "C", "C", "C", "C", "C", "C", "C", "C", "C", "C", "C", "C", "C", "C", "C", "C", "C", "C", "C", "Ti", "Ti", "Ti", "Ti", "Si", "Si", "Si", "Si", "Si", "Si", "Si", "Si", "Ti", "Ti", "Ti", "Ti", "Si", "Si", "Si", "Si", "Si", "Si", "Si", "Si", "Ti", "Ti", "Ti", "Ti", "Si", "Si"], "cartesian_positions_angstrom": [[-5.112, -9.973, -11.73], [-3.354, -2.225, -11.581], [-3.514, -5.416, -11.524], [-4.917, -7.51, -11.393], [-5.167, -3.793, -10.876], [-2.366, -9.46, -10.7], [-1.24, -1.422, -10.151], [-2.491, -7.146, -9.795], [-3.795, -1.29, -9.385], [-4.991, -5.88, -9.292], [-2.54, -3.797, -9.277], [-5.017, -9.018, -9.225], [-3.791, -7.524, -8.098], [-6.265, -7.563, -8.067], [-1.305, -4.995, -8.019], [-1.273, -0.467, -7.988], [-3.769, -4.933, -7.968], [-1.275, -2.121, -7.971], [-3.764, -2.495, -7.925], [-3.76, -0.086, -7.918], [-2.519, -7.549, -7.229], [-5.026, -7.549, -7.19], [-5.04, -0.066, -7.16], [-5.052, -5.004, -7.155], [-2.522, -5.021, -7.138], [-5.043, -2.48, -7.138], [-2.519, -0.073, -7.093], [-2.517, -2.466, -7.083], [-2.533, -8.828, -6.294], [-2.52, -6.306, -6.257], [-5.013, -8.828, -6.249], [-5.037, -6.286, -6.243], [-5.065, -3.743, -6.247], [-2.507, -3.758, -6.213], [-5.014, -1.266, -6.183], [-2.531, -1.266, -6.14], [-6.296, -8.818, -5.378], [-6.296, -6.296, -5.36], [-3.778, -6.302, -5.362], [-3.77, -8.814, -5.364], [-3.786, -3.767, -5.348], [-1.26, -3.769, -5.334], [-1.251, -1.261, -5.309], [-3.779, -1.256, -5.297], [-6.294, -7.558, -4.467], [-3.776, -7.559, -4.46], [-3.776, -5.037, -4.462], [-6.296, -5.034, -4.454], [-3.77, -10.068, -4.445], [-6.299, -10.064, -4.442], [-1.256, -2.517, -4.435], [-3.782, -2.519, -4.438], [-5.036, -10.071, -3.561], [-5.036, -7.553, -3.561], [-5.036, -5.036, -3.561], [-2.518, -10.071, -3.561], [-2.518, -7.553, -3.561], [-2.518, -5.036, -3.561], [-2.518, -2.518, -3.561], [-5.036, -2.518, -3.561], [-5.036, -8.812, -2.67], [-5.036, -6.294, -2.67], [-5.036, -3.777, -2.67], [-2.518, -8.812, -2.67], [-2.518, -6.294, -2.67], [-2.518, -3.777, -2.67], [-2.518, -1.259, -2.67], [-5.036, -1.259, -2.67], [-1.259, -1.259, -1.78], [-3.777, -8.812, -1.78], [-3.777, -6.294, -1.78], [-3.777, -1.259, -1.78], [-6.294, -8.812, -1.78], [-6.294, -6.294, -1.78], [-1.259, -3.777, -1.78], [-3.777, -3.777, -1.78], [-3.777, -10.071, -0.89], [-3.777, -7.553, -0.89], [-3.777, -5.036, -0.89], [-3.777, 0.0, -0.89], [-6.294, -7.553, -0.89], [-6.294, -5.036, -0.89], [-1.259, -2.518, -0.89], [-3.777, -2.518, -0.89], [-5.036, -2.518, 0.0], [-2.518, -10.071, 0.0], [-2.518, -7.553, 0.0], [-2.518, -2.518, 0.0], [-5.036, -10.071, 0.0], [-5.036, -7.553, 0.0], [-5.036, -5.036, 0.0], [-2.518, -5.036, 0.0], [-5.036, -1.259, 0.89], [-2.518, -8.812, 0.89], [-2.518, -6.294, 0.89], [-2.518, -1.259, 0.89], [-5.036, -8.812, 0.89], [-5.036, -6.294, 0.89], [-5.036, -3.777, 0.89], [-2.518, -3.777, 0.89], [-3.777, -3.777, 1.78], [-3.777, -1.259, 1.78], [-6.294, -8.812, 1.78], [-1.259, -3.777, 1.78], [-1.259, -1.259, 1.78], [-3.777, -8.812, 1.78], [-3.777, -6.294, 1.78], [-6.294, -6.294, 1.78], [-3.777, -2.518, 2.67], [-6.294, -10.071, 2.67], [-6.294, -7.553, 2.67], [-1.259, -2.518, 2.67], [-3.777, -10.071, 2.67], [-3.777, -7.553, 2.67], [-3.777, -5.036, 2.67], [-1.259, -5.036, 2.67], [-2.518, -5.036, 3.561], [-2.518, -2.518, 3.561], [-5.036, -10.071, 3.561], [-5.036, -5.036, 3.561], [-5.036, -2.518, 3.561], [-2.518, -10.071, 3.561], [-2.518, -7.553, 3.561], [-5.036, -7.553, 3.561], [-5.047, -6.295, 4.403], [-2.524, -6.298, 4.405], [-2.511, -1.262, 4.418], [-5.021, -1.26, 4.41], [-5.038, -8.812, 4.502], [-2.515, -8.809, 4.5], [-2.522, -3.771, 4.5], [-5.034, -3.773, 4.5], [-3.794, -6.293, 5.244], [-6.31, -6.304, 5.257], [-3.767, -1.261, 5.264], [-1.231, -1.261, 5.259], [-3.775, -8.81, 5.411], [-3.78, -3.774, 5.435], [-1.263, -3.771, 5.42], [-6.292, -8.807, 5.443], [-3.801, -5.126, 6.232], [-3.79, -7.457, 6.233], [-3.752, -0.088, 6.244], [-1.229, -0.091, 6.238], [-1.279, -5.137, 6.236], [-3.769, -2.423, 6.264], [-6.307, -7.458, 6.277], [-1.239, -2.413, 6.262], [-2.48, -0.415, 7.05], [-5.066, -5.461, 7.048], [-2.542, -7.114, 7.076], [-2.509, -2.056, 7.075], [-5.051, -7.095, 7.093], [-2.571, -5.49, 7.087], [-4.987, -0.428, 7.102], [-5.001, -2.091, 7.13], [-1.712, -3.81, 8.148], [-3.314, -8.814, 8.183], [-4.211, -5.688, 8.964], [-3.174, -0.696, 9.011], [-4.44, -3.043, 9.125], [-5.764, -8.094, 9.268], [-0.715, -0.09, 10.324], [-1.903, -5.097, 10.307], [-1.622, -2.472, 10.43], [-2.956, -7.516, 10.478], [-5.547, -9.485, 11.412], [-4.23, -4.5, 11.365], [-5.575, -6.843, 11.646], [-4.291, -1.807, 11.578], [-1.82, -3.865, 12.627], [-3.133, -8.86, 12.657], [-1.86, -1.165, 12.829], [-3.134, -6.173, 12.916], [-5.677, -8.196, 13.883], [-4.426, -3.232, 13.82], [-4.237, -0.484, 14.02], [-5.498, -5.591, 14.093], [-3.02, -7.569, 15.014], [-1.775, -2.475, 14.887], [-3.078, -4.94, 15.404], [-4.276, -9.891, 15.255], [-4.34, -1.897, 16.126], [-5.545, -6.938, 16.424], [-6.945, -9.281, 16.499], [-5.676, -4.177, 16.343]]}}], "notes_on_the_results": {"notes": ["the search could add or remove atoms at the chemical potentials given, as if from a reservoir, and the interface energy includes what that gained; had the two crystals been their only source, with pure elements left over, the same cells would give 4.14 J/m², or less if those elements reacted in turn"]}, "run_times": ["structure search with the learned potential PET-MAD, 2 runs (136 to 186 atoms): 1,083 to 1,134 s each on 16 vCPUs (AMD EPYC).", "r²SCAN relaxation in our DFT code (186 atoms): 533 s on 16 vCPUs (AMD EPYC).", "r²SCAN single point in our DFT code (186 atoms): 455 s on 16 vCPUs (AMD EPYC)."]}